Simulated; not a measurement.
{"formula": "SrCoGa2", "space_group": "Cmcm", "property": "relaxed structure and formation energy", "method": {"name": "r²SCAN", "program": "dft", "known_error": "On magnetic metals in our tests, it missed measured formation enthalpies by 0.08 eV per atom and volumes by 2% on average. Its competing phases and elements may have used any of our builds. Put on one zero, their energies agreed within 0.13 meV per atom in nine of ten, but about one magnetic run in fifty ended in another state."}, "notes": ["The hull is built from a list of measured and predicted phases of these elements, in the same method. Most of those were relaxed by a learned potential and then loosely by DFT, which in a few left the potential's cell as it was.", "In our tests the cohesive energies of 22 transition metals missed by 0.4 eV per atom on average, and a compound carries its elements' errors in proportion.", "The states at the Fermi level are averaged over about 0.1 eV.", "Our list of phases has no other structure of this formula, so none was compared.", "r²SCAN puts the magnetic metals Cr, Fe and Co too low in energy beside many of their compounds, so one that has been made can seem unstable, most of all where that element is among its competing phases. In our tests, the formation energies of CoSb, Co₂P, Zr₂Co, HfCo₂, FeGe, FeSi and Cr₃Si lay about 0.1 to 0.2 eV per atom above measured ones, but those of Pt's alloys with Cr or Fe (CrPt₃, FePt, FePt₃ and Fe₃Pt) lay about as far below.", "r²SCAN can give a metal moments that are too large, or that the real one lacks, and can choose the wrong order."], "structure": {"cell": {"a": 4.013, "b": 11.437, "c": 7.172}, "sites": [["Sr", "4c", 0, 0.0495, 0.25], ["Co", "4c", 0, 0.7736, 0.25], ["Ga", "8f", 0, 0.3223, 0.0609]], "relaxed_in": "r²SCAN", "before_relaxation": {"source": "a guess, made by putting other elements into a known structure and scaling its cell", "space_group": "Cmcm", "cell": {"a": 4.146, "b": 10.354, "c": 7.626}, "sites": [["Sr", "4c", 0, 0.0592, 0.25], ["Co", "4c", 0, 0.7833, 0.25], ["Ga", "8f", 0, 0.3427, 0.0538]]}}, "values": {"formation_energy_eV_per_atom": -0.283, "energy_above_hull_meV_per_atom": 169, "cohesive_energy_eV_per_atom": 3.33, "band_gap_eV": 0.0, "states_at_fermi_level_per_eV_per_atom": 0.52, "unenhanced_sommerfeld_coefficient_mJ_per_K2_per_mol_of_atoms": 1.22, "density_g_per_cm3": 5.77, "volume_Å3_per_atom": 20.57, "magnetic_order": "antiferromagnetic", "kind_of_order_is_decided_in_this_method": true, "net_moment_μB_per_formula_unit": 0.0, "dimensions_of_bonding": 3, "is_polar": false, "nearest_neighbours_Å": {"Co–Ga": 2.48, "Sr–Co": 3.16}, "neighbours": {"Sr": "3 Co (1 at 3.16 and 2 at 3.25 Å), 10 Ga (4 at 3.34, 2 at 3.40 and 4 at 3.55 Å) and 4 Sr (2 at 3.76 and 2 at 4.01 Å)", "Co": "6 Ga (2 at 2.48 and 4 at 2.49 Å) and 3 Sr (1 at 3.16 and 2 at 3.25 Å)", "Ga": "3 Co (1 at 2.48 and 2 at 2.49 Å), 3 Ga (1 at 2.71 and 2 at 2.74 Å) and 5 Sr (2 at 3.34, 1 at 3.40 and 2 at 3.55 Å)"}, "lowest_mixture_of_other_formulas": [{"formula": "SrGa2", "space_group": "P6/mmm", "share_of_atoms": 0.75, "formation_energy_eV_per_atom": -0.602, "structure_is_from": "the Materials Project"}, {"formula": "Co", "share_of_atoms": 0.25}], "energy_above_that_mixture_meV_per_atom": 169}, "notes_on_the_results": {"notes": ["DFT reaches this structure both by itself and after a learned potential has taken the relaxation's first steps. No distortion of lower symmetry was looked for, except any that an order of spins or orbitals brings, so the crystal may be unstable against one.", "The formation energy is relative to fcc Sr (ferromagnetic in r²SCAN, unlike the real metal; the moments lower that metal by about 8 meV per Sr atom), ferromagnetic fcc Co (lower in r²SCAN than its usual form) and α-Ga."]}, "run_times": {"relaxation_and_ground_state": ["The learned potential PET-OMat, first guess at the structure, which DFT may not use (8 atoms): 12 s on 4 vCPUs (AMD EPYC).", "r²SCAN single point, 20 runs (8 atoms): from 9 s (72 k-points, spin-polarised) to 35 s (300 k-points, spin-polarised, light settings) on 4 vCPUs (AMD EPYC), summing to 7.3 min.", "r²SCAN single point, 36 runs (spin-polarised): from 10 s (16 atoms, 150 k-points, light settings) to 46 s (16 atoms, 270 k-points) on 16 vCPUs (AMD EPYC), summing to 11 min.", "r²SCAN relaxation, 15 runs: from 6 s (8 atoms, 240 k-points, 3 steps) to 88 s (16 atoms, 270 k-points, spin-polarised, 4 steps) on 16 vCPUs (AMD EPYC), summing to 7.3 min.", "r²SCAN single point with band energies (8 atoms, 540 k-points, bands at 244 k-points, spin-polarised): 32 s on 16 vCPUs (AMD EPYC).", "Together these used 5.6 vCPU-hours."]}}